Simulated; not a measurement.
{"material": "amorphous SiO₂/largely crystalline HfO₂ with an oxide layer of 75% Ta and 25% Nb", "family": "dipole layers between amorphous silica and largely crystalline hafnia", "design": {"dopant": "Ta", "codopant": "Nb", "share": 25}, "added_cations_1e14_per_cm2": {"Nb": 1.81, "Ta": 5.44}, "method": "Learned potentials made this structure. NEP89 quenched the two films, and PET-MAD relaxed them, and then, with every mass set to 25 u, melted the middle of the stack at 5000 K, held it at 3200 K for 4.5 ps, cooled it to 1400 K in 9 ps and then to 100 K, and relaxed it. r²SCAN at 500 eV (PAW, Γ point, dipole correction) then relaxed it for up to 12 steps, towards 0.12 eV/Å. Atoms tagged 0 stayed where the potentials put them, and those tagged 2 moved as one body. The undoped stacks' and crystalline oxides' values were calculated beforehand in the DFT code, with the same PAW files. A threshold shift is the vacuum step of a blank, which is the same stack with a layer of HfO₂, less this stack's.", "check_against_measurements": "This method missed its check: for six elements, differences between mean shifts were 0.32 V off, where 0.25 was allowed and predicting no change gives 0.44. That supports a large change's direction, and not its size. The other quantities are unchecked. No measured shift was compared for Nb.", "limits": "There is no silicon channel, gate metal or fixed charge, and the layer was put at the interface by hand. The potentials have no explicit long-range electrostatics. PET-MAD's energies favour large dipoles more than r²SCAN's do, so it probably exaggerates differences between layers. The slab's free faces can set its gap. The melt's height is fixed by an assumed volume for each oxide, which the added thickness mostly repeats.", "note": "This is one small glass. Its step scatters from glass to glass by 0.6 to 1.2 V, depending on the layer, so only the mean of many is a prediction. A state's shares are as the DFT code divides it among the atoms, and another division would give other shares.", "zero_of_the_shifts": "The blank only adds HfO₂ to HfO₂, which should shift nothing, yet its vacuum step lies 0.26 ± 0.05 V from that of the stack with no layer, for an unknown cause. So the zero of these shifts is unsure by about that much, and those from the blank were mostly more negative than the measured ones. This layer's mean shift is negative from the blank and positive from the stack with no layer, so the calculation doesn't show which way it moves a threshold.", "threshold_shift_of_all_cells_V": {"mean": -0.196, "standard_error": 0.076, "cells": 127, "mean_from_the_stack_with_no_layer": 0.067}, "r2SCAN": {"vacuum_step_hafnia_less_silica_eV": -1.227, "slab_gap_eV": 3.11, "highest_filled_state_shares": {"Si": 0.0, "O": 0.94, "Hf": 0.06, "Ta": 0.0, "Nb": 0.0}, "lowest_empty_state_shares": {"Si": 0.0, "O": 0.35, "Hf": 0.06, "Ta": 0.03, "Nb": 0.56}, "threshold_shift_V": 0.266, "largest_force_left_eV_per_angstrom": 0.115, "dopants": {"Nb": {"effective_coordination_number": 4.47, "oxygen_bond_angstrom": 1.911, "share_of_its_oxygens_on_Si": 0.22, "share_of_its_oxygens_on_Hf": 0.67}, "Ta": {"effective_coordination_number": 4.75, "oxygen_bond_angstrom": 1.919, "share_of_its_oxygens_on_Si": 0.24, "share_of_its_oxygens_on_Hf": 0.69}}, "Si_O_Si_bridges": 43, "oxygens_on_one_Si": 10, "O_O_bonds": 0}, "structure_from_the_learned_potentials": {"cell_angstrom": [10.5, 10.5, 30.0], "elements": "Si O Si O O Si Si O Si O O O O Si O Si O O O O Si O Si O O Si Si Si O O O O Si O O Si O O O Si O O O Si O Si O O O O O O O Si Si O O O O O O O Si Si Si O Si O O Si O O Hf Hf Hf Hf Hf O O O Hf Hf O Hf Hf O O O O O O Hf O O O O O O Hf Hf O Hf O O O O O O Hf O O O Hf O Hf O Hf Hf O O O O O Hf O Hf O O O O O Hf Hf O Hf Hf O O O O O O O O Ta O Nb O O O Ta Ta O O O O O O O Ta O O O O Ta O O Ta O Nb O O", "tags": "1111001010010000000001011110000101010010101000101011001100011111111100112221222221112211211212121111121211121212221211212212121212211221211121221111111111111111111111111111", "positions_angstrom": [[7.893, 5.171, 8.934], [5.601, 5.828, 14.489], [0.643, 2.162, 11.437], [1.336, 1.718, 12.85], [0.617, 8.298, 5.91], [5.634, 7.336, 8.59], [4.528, 6.3, 11.096], [6.863, 6.361, 9.04], [10.402, 9.168, 12.315], [8.092, 10.269, 7.986], [0.619, 5.64, 6.046], [4.906, 7.494, 10.04], [3.835, 1.949, 5.42], [0.667, 4.243, 6.876], [4.625, 6.351, 7.764], [8.202, 0.136, 6.392], [4.425, 3.103, 7.661], [7.179, 9.641, 5.58], [0.771, 4.534, 8.474], [8.822, 2.155, 8.62], [4.677, 1.736, 8.499], [7.863, 4.334, 10.317], [8.435, 2.931, 7.253], [2.775, 9.834, 9.916], [6.325, 6.414, 18.779], [1.842, 5.031, 11.261], [3.946, 0.167, 10.761], [1.352, 7.004, 6.506], [7.817, 1.752, 6.269], [5.42, 7.312, 5.418], [9.778, 3.491, 6.553], [0.35, 9.082, 10.712], [3.579, 0.453, 6.062], [7.512, 3.636, 12.843], [2.006, 3.444, 6.443], [2.194, 0.432, 13.288], [9.753, 10.49, 5.911], [1.272, 7.04, 8.139], [1.216, 9.62, 13.216], [5.799, 8.831, 5.984], [5.482, 10.157, 11.067], [2.869, 7.014, 5.957], [1.4, 3.51, 10.979], [7.788, 0.97, 9.034], [6.238, 1.427, 8.823], [0.658, 9.84, 6.408], [8.091, 6.069, 12.196], [2.009, 0.063, 5.853], [9.28, 6.008, 8.722], [0.725, 9.852, 8.017], [8.003, 0.506, 10.521], [9.054, 2.328, 14.713], [3.978, 0.544, 7.64], [3.627, 3.347, 6.265], [8.267, 7.308, 13.184], [0.782, 1.07, 10.231], [5.976, 8.555, 7.577], [4.214, 4.76, 5.666], [7.401, 4.099, 7.776], [9.831, 7.76, 12.94], [7.195, 8.414, 12.617], [4.003, 1.611, 9.977], [7.234, 4.805, 11.736], [0.371, 5.995, 9.028], [9.012, 3.136, 13.27], [5.694, 5.241, 11.496], [1.159, 10.065, 9.647], [2.63, 6.466, 15.168], [4.566, 9.791, 5.502], [4.319, 6.324, 6.162], [9.62, 2.447, 11.927], [0.742, 6.038, 10.592], [6.707, 4.483, 23.05], [9.294, 2.73, 24.149], [4.044, 9.732, 24.141], [10.311, 2.684, 16.793], [9.296, 9.73, 24.146], [8.147, 0.983, 24.574], [5.298, 6.231, 22.566], [2.576, 6.232, 22.761], [1.46, 4.483, 23.053], [10.463, 2.547, 20.425], [8.819, 6.015, 19.379], [7.334, 4.497, 18.902], [9.293, 6.229, 24.148], [5.338, 4.486, 24.525], [4.184, 0.576, 20.34], [9.168, 8.116, 20.825], [0.087, 7.985, 24.515], [3.886, 7.911, 19.086], [1.48, 9.932, 18.859], [1.46, 7.983, 23.045], [4.082, 0.751, 17.54], [8.146, 4.483, 24.577], [0.793, 3.06, 18.614], [0.087, 4.478, 24.522], [6.791, 1.196, 20.869], [0.704, 0.989, 16.646], [2.982, 7.106, 17.348], [0.136, 9.649, 20.405], [1.121, 0.977, 20.972], [6.709, 7.978, 23.046], [7.825, 6.969, 14.702], [2.573, 2.735, 22.765], [0.88, 6.078, 18.761], [9.714, 8.761, 18.555], [1.126, 3.747, 15.599], [0.049, 2.725, 22.567], [5.044, 2.32, 20.461], [7.828, 6.229, 22.755], [0.897, 4.454, 20.843], [5.294, 2.741, 22.565], [6.71, 0.983, 23.047], [2.573, 9.733, 22.753], [7.782, 8.001, 19.304], [5.336, 0.984, 24.514], [7.954, 0.676, 15.416], [3.456, 9.953, 18.928], [8.147, 7.976, 24.574], [6.468, 7.899, 20.879], [7.823, 2.734, 22.76], [2.897, 7.986, 24.572], [9.374, 0.752, 19.888], [4.044, 2.734, 24.151], [8.646, 3.152, 19.721], [1.458, 0.982, 23.047], [6.275, 2.6, 18.802], [2.897, 0.981, 24.572], [9.474, 4.618, 17.276], [0.046, 9.734, 22.561], [5.338, 7.983, 24.518], [0.274, 9.598, 17.048], [5.098, 6.481, 20.383], [2.896, 4.486, 24.582], [4.045, 6.233, 24.151], [10.438, 6.468, 20.557], [5.296, 9.728, 22.558], [3.312, 5.562, 20.303], [9.191, 9.74, 15.81], [8.462, 1.651, 17.265], [0.053, 6.228, 22.568], [1.256, 7.967, 20.905], [0.087, 0.978, 24.521], [7.82, 9.73, 22.764], [2.308, 4.444, 19.193], [3.4, 3.023, 19.585], [0.922, 5.172, 14.485], [10.308, 6.286, 15.476], [7.168, 9.912, 18.754], [8.153, 7.203, 17.198], [6.634, 6.342, 16.125], [4.224, 10.398, 15.863], [7.005, 0.765, 13.532], [4.92, 7.118, 16.488], [2.924, 0.683, 14.725], [4.066, 7.083, 12.452], [9.165, 10.161, 12.54], [4.521, 8.876, 14.569], [6.157, 4.582, 20.634], [7.206, 10.221, 12.054], [3.407, 0.304, 12.262], [1.041, 7.729, 16.934], [6.09, 0.195, 15.919], [3.277, 5.399, 10.6], [7.646, 1.175, 19.132], [3.03, 5.106, 17.603], [1.945, 5.288, 12.857], [4.211, 7.064, 14.315], [3.163, 9.109, 16.82], [9.94, 6.404, 17.365], [6.824, 4.684, 16.871], [9.971, 4.434, 13.544]]}, "structure_after_r2SCAN": {"cell_angstrom": [10.5, 10.5, 30.0], "elements": "Si O Si O O Si Si O Si O O O O Si O Si O O O O Si O Si O O Si Si Si O O O O Si O O Si O O O Si O O O Si O Si O O O O O O O Si Si O O O O O O O Si Si Si O Si O O Si O O Hf Hf Hf Hf Hf O O O Hf Hf O Hf Hf O O O O O O Hf O O O O O O Hf Hf O Hf O O O O O O Hf O O O Hf O Hf O Hf Hf O O O O O Hf O Hf O O O O O Hf Hf O Hf Hf O O O O O O O O Ta O Nb O O O Ta Ta O O O O O O O Ta O O O O Ta O O Ta O Nb O O", "tags": "1111001010010000000001011110000101010010101000101011001100011111111100112221222221112211211212121111121211121212221211212212121212211221211121221111111111111111111111111111", "positions_angstrom": [[7.881, 5.166, 8.93], [5.379, 6.092, 14.29], [0.494, 2.228, 11.365], [1.122, 1.767, 12.791], [0.617, 8.298, 5.91], [5.634, 7.336, 8.59], [4.416, 6.388, 11.046], [6.863, 6.361, 9.04], [10.323, 9.242, 12.321], [8.092, 10.269, 7.986], [0.619, 5.64, 6.046], [4.875, 7.556, 10.0], [3.835, 1.949, 5.42], [0.667, 4.243, 6.876], [4.625, 6.351, 7.764], [8.202, 0.136, 6.392], [4.425, 3.103, 7.661], [7.179, 9.641, 5.58], [0.771, 4.534, 8.474], [8.822, 2.155, 8.62], [4.677, 1.736, 8.499], [7.758, 4.342, 10.313], [8.435, 2.931, 7.253], [2.703, 9.897, 9.945], [5.881, 6.575, 18.664], [1.799, 5.045, 11.236], [3.875, 0.233, 10.776], [1.352, 7.004, 6.506], [7.817, 1.752, 6.269], [5.42, 7.312, 5.418], [9.778, 3.491, 6.553], [0.28, 9.142, 10.723], [3.579, 0.453, 6.062], [7.412, 3.831, 12.849], [2.006, 3.444, 6.443], [2.055, 0.554, 13.248], [9.753, 10.49, 5.911], [1.272, 7.04, 8.139], [1.147, 9.689, 13.216], [5.799, 8.831, 5.984], [5.392, 10.19, 11.098], [2.869, 7.014, 5.957], [1.333, 3.536, 10.936], [7.788, 0.97, 9.034], [6.238, 1.427, 8.823], [0.658, 9.84, 6.408], [8.012, 6.236, 12.012], [2.009, 0.063, 5.853], [9.269, 5.988, 8.711], [0.725, 9.852, 8.017], [7.974, 0.467, 10.506], [8.92, 2.494, 14.642], [3.978, 0.544, 7.64], [3.627, 3.347, 6.265], [8.195, 7.349, 13.149], [0.669, 1.123, 10.175], [5.976, 8.555, 7.577], [4.214, 4.76, 5.666], [7.401, 4.099, 7.776], [9.758, 7.827, 12.948], [7.11, 8.516, 12.746], [3.984, 1.654, 9.965], [7.134, 4.937, 11.686], [0.358, 5.997, 9.018], [8.914, 3.293, 13.193], [5.59, 5.367, 11.496], [1.093, 10.109, 9.648], [2.408, 6.697, 15.034], [4.566, 9.791, 5.502], [4.319, 6.324, 6.162], [9.471, 2.567, 11.842], [0.695, 6.062, 10.589], [6.186, 4.679, 22.926], [8.774, 2.926, 24.025], [3.523, 9.928, 24.018], [10.025, 2.836, 16.655], [8.776, 9.926, 24.022], [7.627, 1.18, 24.45], [4.777, 6.427, 22.442], [2.055, 6.428, 22.637], [0.94, 4.679, 22.929], [9.999, 2.75, 20.306], [8.348, 6.186, 19.256], [6.865, 4.678, 18.808], [8.773, 6.425, 24.024], [4.817, 4.682, 24.401], [3.699, 0.811, 20.258], [8.694, 8.308, 20.689], [-0.433, 8.181, 24.391], [3.511, 8.101, 18.969], [1.108, 10.138, 18.774], [0.94, 8.18, 22.921], [3.814, 0.947, 17.488], [7.625, 4.679, 24.453], [0.376, 3.258, 18.517], [-0.434, 4.674, 24.399], [6.32, 1.39, 20.724], [0.391, 1.138, 16.554], [2.726, 7.337, 17.162], [-0.308, 9.85, 20.278], [0.645, 1.178, 20.854], [6.189, 8.174, 22.923], [7.763, 6.817, 14.615], [2.052, 2.931, 22.641], [0.365, 6.2, 18.663], [9.308, 9.004, 18.452], [0.95, 3.871, 15.552], [-0.472, 2.921, 22.443], [4.598, 2.542, 20.326], [7.307, 6.425, 22.631], [0.448, 4.646, 20.74], [4.774, 2.937, 22.441], [6.19, 1.179, 22.923], [2.052, 9.93, 22.629], [7.343, 8.182, 19.175], [4.816, 1.18, 24.39], [7.722, 0.863, 15.337], [3.079, 10.158, 18.831], [7.626, 8.172, 24.45], [6.005, 8.094, 20.747], [7.302, 2.931, 22.636], [2.376, 8.183, 24.448], [8.915, 0.956, 19.794], [3.523, 2.93, 24.027], [8.191, 3.357, 19.612], [0.937, 1.179, 22.923], [5.843, 2.788, 18.656], [2.376, 1.177, 24.448], [9.114, 4.777, 17.073], [-0.475, 9.93, 22.437], [4.817, 8.179, 24.394], [-0.052, 9.753, 16.976], [4.644, 6.681, 20.254], [2.376, 4.682, 24.458], [3.525, 6.43, 24.027], [9.946, 6.657, 20.442], [4.776, 9.925, 22.434], [2.842, 5.782, 20.216], [8.879, 9.875, 15.705], [8.144, 1.834, 17.168], [-0.468, 6.424, 22.444], [0.768, 8.15, 20.782], [-0.434, 1.174, 24.397], [7.299, 9.926, 22.641], [1.869, 4.671, 19.089], [2.996, 3.257, 19.4], [0.832, 5.282, 14.424], [10.204, 6.394, 15.398], [6.734, 10.102, 18.613], [7.792, 7.391, 17.081], [6.376, 6.47, 15.967], [3.992, 10.629, 15.802], [6.89, 0.951, 13.422], [4.676, 7.318, 16.317], [2.717, 0.946, 14.68], [3.848, 7.257, 12.303], [9.093, 10.238, 12.556], [4.277, 9.123, 14.462], [5.67, 4.747, 20.525], [7.132, 10.281, 12.055], [3.294, 0.462, 12.249], [0.749, 7.916, 16.897], [5.849, 0.429, 15.816], [3.214, 5.43, 10.537], [7.211, 1.367, 19.003], [2.588, 5.368, 17.51], [1.94, 5.276, 12.832], [3.979, 7.32, 14.167], [2.878, 9.336, 16.707], [9.585, 6.53, 17.207], [6.461, 4.833, 16.748], [9.902, 4.574, 13.419]]}, "run_times": ["melt and quench of 2 cells with the learned potential PET-MAD, 64 runs (172 atoms): 3,466 to 6,627 s each on 4 vCPUs (AMD EPYC, Intel Xeon).", "r²SCAN relaxation, 128 runs (172 atoms): 137 to 808 s each on 16 vCPUs (AMD EPYC, Intel Xeon).", "HSE06 single point, 4 runs (172 atoms): 474 to 618 s each on 16 vCPUs (AMD EPYC)."]}